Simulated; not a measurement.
{"formula": "AlCl3", "space_group": "C2/m", "property": "relaxed structure and ground state", "method": {"name": "PBE", "program": "VASP 6.6.1", "in_general": "The crystal is relaxed with density functional theory in VASP, a plane-wave PAW code, using PBE, a GGA functional, with spin. DFT starts from a learned potential's guess (PET-MAD or PET-OMat) where that lies near the starting structure, and from the starting structure too where the guess goes far. A few collinear magnetic orders are tried wherever a moment survives, and the relaxation keeps the starting symmetry unless such an order lowers it. All this is at 0 K, for perfectly ordered crystals, without zero-point energy, spin–orbit coupling, a Hubbard U or long-range dispersion forces. VASP gives the energies, forces and stresses, and our own optimiser moves the atoms and the cell, with the stress corrected for the finite cutoff."}, "caution": "Some of these results are doubtful; see the notes after them.", "structure": {"cell": {"a": 6.027, "b": 10.437, "c": 7.055, "beta": 105.71}, "sites": [["Al", "4g", 0, 0.1666, 0], ["Cl", "4i", 0.1993, 0, 0.1971], ["Cl", "8j", 0.2561, 0.1815, 0.803]], "relaxed_in": "PBE", "starting_structure": "a measured one from the Crystallography Open Database", "before_relaxation": {"space_group": "C2/m", "cell": {"a": 5.914, "b": 10.234, "c": 6.148, "beta": 108.25}, "sites": [["Al", "4g", 0, 0.1662, 0], ["Cl", "4i", 0.2147, 0, 0.2263], ["Cl", "8j", 0.2482, 0.1787, 0.7752]]}}, "values": {"volume_Å3_per_atom": 26.7, "density_g_per_cm3": 2.07, "formation_energy_eV_per_atom": -1.551, "band_gap_eV": 5.31, "least_direct_gap_eV": 5.42, "magnetic_order": "none"}, "measured": ["Measured at an unlisted temperature: a = 5.914 Å, b = 10.234 Å, c = 6.148 Å and β = 108.25° (Zhurnal Neorganicheskoi Khimii 37, 266, 1992; COD 1535669). The relaxed volume is 20.9% larger. In the measured cell, the relaxed fractional coordinates put every atom within 0.18 Å of its measured place."], "notes_on_the_results": {"notes": ["Relaxed AlCl₃: space group C2/m, 8 atoms in the primitive cell, 26.70 Å³ per atom, 2.07 g/cm³", "Neighbours: Al has 6 Cl at 2.34 Å [AlCl₆ octahedron, angles 84 to 95°]. Cl1 has 2 Al at 2.34 Å (96° apart). Cl2 has 2 Al at 2.34 Å (96° apart). The shortest Al–Al distance is 3.48 Å.", "The strongest bonds, judged by their lengths, form layers, and the shortest contact between those is Cl–Cl at 4.49 Å.", "Formation energy: −1.551 eV per atom, from fcc Al (space group Fm-3m) and Cl₂ molecules.", "Magnetism: no moments survive from a start with parallel spins.", "Band gap (PBE): 5.31 eV, indirect, from the zone-boundary point k = (0, 1, 0) to Γ. The least direct gap is 5.42 eV, at the zone-boundary point k = (0, 1, 0). Here k is in the reciprocal axes of the conventional cell."], "on_the_method": {"caveats": ["Its layers, chains or molecules are all but unbound in this functional, so its volume probably depends on where the relaxation stopped."]}}, "run_times": {"this_calculation": ["VASP, PBE single point (8 atoms, 3×3×3 k-mesh, spin-polarised, light settings): 15 s on 16 vCPUs (AMD EPYC).", "The learned potential PET-OMat, finite-difference Hessian to precondition DFT's relaxation, 3 runs (8 atoms): 8 to 18 s each on 4 vCPUs, summing to 35 s.", "VASP, PBE relaxation, 3 runs (8 atoms): from 34 s (3×3×3 k-mesh, 3 steps) to 84 s (3×3×3 k-mesh, 8 steps) on 16 vCPUs, summing to 3.1 min.", "VASP, PBE single point with band energies (8 atoms, 48 k-points, bands at 108 k-points): 40 s on 16 vCPUs (AMD EPYC).", "Together these used 67 vCPU-minutes."]}}